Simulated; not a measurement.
{"formula": "ScRuAuZn", "space_group": "Pmmm", "property": "Bader charges", "method": {"name": "r²SCAN, with Bader's analysis of the density", "program": "our DFT code", "known_error": "In our tests on over 100 crystals, our DFT code's and VASP's mean charges of an element differed by 0.01 e in the median, and by about 0.3 e at most, in perchlorates, where our DFT code's match a calculation with all the electrons."}, "notes": ["A Bader charge is not an oxidation state: in a salt it's usually smaller, and in an alloy it also counts how the atoms share the space.", "Our own script averages the atoms' charges, and gives any maximum of the density on a bond between two like atoms of a non-metal or metalloid to those atoms.", "Electrons between the atoms, as in an electride, count as an atom's unless the density has a maximum there.", "The values leave out spin–orbit coupling."], "values": {"mean_charges_e": {"Sc": 1.58, "Ru": -0.73, "Au": -1.09, "Zn": 0.23}, "mean_basin_volumes_Å3": {"Sc": 9.6, "Ru": 19.2, "Au": 21.3, "Zn": 12.6}}, "structure": {"cell": {"a": 3.55, "b": 4.085, "c": 4.329}, "sites": [["Sc", "1a", 0, 0, 0], ["Ru", "1f", 0.5, 0.5, 0], ["Au", "1d", 0.5, 0, 0.5], ["Zn", "1g", 0, 0.5, 0.5]], "relaxed_in": "r²SCAN", "starting_structure": "a calculated one from the Alexandria database"}, "ground_state": {"method": "r²SCAN", "program": "our DFT code", "energy_above_hull_meV_per_atom": 39, "magnetic_order": "none"}, "run_times": {"this_property": ["Our DFT code, r²SCAN single point with Bader charges (4 atoms, 3,328 k-points): 28 s on 4 vCPUs (AMD EPYC)."]}}